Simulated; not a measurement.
{"formula": "Zr6CoGa2", "space_group": "P-62m", "property": "relaxed structure and formation energy", "method": {"name": "r²SCAN", "program": "dft", "known_error": "On magnetic metals in our tests, it missed measured formation enthalpies by 0.08 eV per atom and volumes by 2% on average."}, "notes": ["A learned potential took the relaxation's first steps, and DFT finished it. No distortion of lower symmetry was looked for, except any that an order of spins or orbitals brings, so the crystal may be unstable against one.", "The hull is built from a list of measured and predicted phases of these elements, in the same method. Most of those were relaxed by a learned potential and then loosely by DFT, which in a few left the potential's cell as it was.", "In our tests the cohesive energies of 22 transition metals missed by 0.4 eV per atom on average, and a compound carries its elements' errors in proportion.", "The states at the Fermi level are averaged over about 0.1 eV.", "A label such as Zr1 counts that element's sites, in the structure's order.", "The formation energy is relative to ω-Zr (lower in r²SCAN than its usual form), ferromagnetic fcc Co (lower in r²SCAN than its usual form) and α-Ga.", "Our list of phases has no other structure of this formula, so none was compared.", "r²SCAN puts the magnetic metals Cr, Fe and Co too low in energy beside many of their compounds, so one that has been made can seem unstable, most of all where that element is among its competing phases. In our tests, the formation energies of CoSb, Co₂P, Zr₂Co, HfCo₂, FeGe, FeSi and Cr₃Si lay about 0.1 to 0.2 eV per atom above measured ones, but those of Pt's alloys with Cr or Fe (CrPt₃, FePt, FePt₃ and Fe₃Pt) lay about as far below."], "caution": "Some of these results are doubtful; see the notes after them.", "values": {"formation_energy_eV_per_atom": -0.413, "energy_above_hull_meV_per_atom": 11, "cohesive_energy_eV_per_atom": 5.36, "band_gap_eV": 0.0, "states_at_fermi_level_per_eV_per_atom": 0.95, "unenhanced_sommerfeld_coefficient_mJ_per_K2_per_mol_of_atoms": 2.24, "density_g_per_cm3": 6.94, "volume_Å3_per_atom": 19.84, "magnetic_order": "ferromagnetic", "kind_of_order_is_decided_in_this_method": false, "net_moment_μB_per_formula_unit": 1.27, "dimensions_of_bonding": 3, "is_polar": false, "nearest_neighbours_Å": {"Zr–Co": 2.57, "Zr–Ga": 2.91}, "neighbours": {"Zr1": "4 Ga at 2.91 Å, 1 Co at 3.17 Å and 8 Zr (2 at 3.20, 4 at 3.24 and 2 at 3.36 Å)", "Zr2": "2 Co at 2.57 Å (82° apart), 2 Ga at 3.00 Å and 10 Zr (2 at 3.20, 4 at 3.24 and 4 at 3.36 Å)", "Co": "9 Zr (6 at 2.57 and 3 at 3.17 Å)", "Ga": "9 Zr (6 at 2.91 and 3 at 3.00 Å)"}, "shortest_distances_of_other_pairs_Å": {"Co–Co": 3.36, "Ga–Ga": 3.36}, "lowest_mixture_of_other_formulas": [{"formula": "Zr2Ga", "space_group": "I4/mcm", "share_of_atoms": 0.667, "formation_energy_eV_per_atom": -0.53, "structure_is_from": "the Materials Project"}, {"formula": "ZrCo", "space_group": "Pm-3m", "share_of_atoms": 0.222, "formation_energy_eV_per_atom": -0.318, "structure_is_from": "the Materials Project"}, {"formula": "Zr", "share_of_atoms": 0.111}], "energy_above_that_mixture_meV_per_atom": 11}, "structure": {"cell": {"a": 7.829, "c": 3.363}, "sites": [["Zr", "3f", 0.4049, 0, 0], ["Zr", "3g", 0.7523, 0, 0.5], ["Co", "1a", 0, 0, 0], ["Ga", "2d", "1/3", "2/3", 0.5]], "relaxed_in": "r²SCAN", "before_relaxation": {"source": "a calculated one from the Materials Project", "space_group": "P-62m", "cell": {"a": 7.827, "c": 3.356}, "sites": [["Zr", "3f", 0.4051, 0, 0], ["Zr", "3g", 0.7516, 0, 0.5], ["Co", "1a", 0, 0, 0], ["Ga", "2d", "1/3", "2/3", 0.5]]}}, "notes_on_the_results": {"notes": ["The relaxed crystal is itself among the listed phases, one from the Materials Project, and the Materials Project or the COD lists a sample in its space group.", "The magnetic order is undecided, since the lowest states are too close to rank with confidence. DFT often gives a metal weak moments that the real one lacks, so this one's may not be real."]}, "run_times": {"relaxation_and_ground_state": ["r²SCAN single point, 6 runs (9 atoms): from 12 s (300 k-points, light settings) to 2.1 min (735 k-points, spin-polarised) on 4 vCPUs, summing to 4.0 min.", "r²SCAN single point (18 atoms, 216 k-points, spin-polarised, light settings): 17 s on one H100 GPU.", "r²SCAN single point, 2 runs (18 atoms, spin-polarised, light settings): 35 s (150 k-points) and 1.9 min (216 k-points) on 16 vCPUs (AMD EPYC).", "r²SCAN relaxation (9 atoms, 275 k-points, 5 steps): 97 s on 4 vCPUs (Intel Xeon 6975P-C).", "r²SCAN relaxation (9 atoms, 735 k-points, 4 steps): 27 s on 16 vCPUs (AMD EPYC).", "r²SCAN relaxation (9 atoms, 735 k-points, spin-polarised, 4 steps): 17 s on one H100 GPU.", "r²SCAN single point with band energies (9 atoms, 735 k-points, bands at 144 k-points, spin-polarised): 8 s on one H100 GPU.", "Together these used 70 vCPU-minutes and 42 s of an H100."]}}